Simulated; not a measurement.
{"formula": "Rb2MgZnBi2", "space_group": "Ibam", "property": "Bader charges", "method": {"name": "r²SCAN+rVV10, with Bader's analysis of the density", "program": "our DFT code", "known_error": "In our tests on over 100 crystals, our DFT code's and VASP's mean charges of an element differed by 0.01 e in the median, and by about 0.3 e at most, in perchlorates, where our DFT code's match a calculation with all the electrons."}, "notes": ["A Bader charge is not an oxidation state: in a salt it's usually smaller, and in an alloy it also counts how the atoms share the space.", "Our own script averages the atoms' charges, and gives any maximum of the density on a bond between two like atoms of a non-metal or metalloid to those atoms.", "The values leave out spin–orbit coupling.", "The remaining notes are on the crystal's structure and ground state.", "Without spin–orbit coupling, the gap in r²SCAN+rVV10 of a compound of Pb, Bi or Po can be far wider than the real one, as it is in PbTe and Bi₂Te₃.", "With spin–orbit coupling a gap in r²SCAN+rVV10 is usually too narrow, so it needn't be nearer the real one than the gap without."], "structure": {"cell": {"a": 6.846, "b": 17.094, "c": 6.888}, "sites": [["Rb", "8j", 0.2486, 0.3269, 0], ["Mg", "4a", 0, 0, 0.25], ["Zn", "4b", 0.5, 0, 0.25], ["Bi", "8j", 0.2383, 0.5957, 0]], "relaxed_in": "r²SCAN+rVV10", "starting_structure": "a calculated one from the Alexandria database"}, "values": {"mean_charges_e": {"Rb": 0.71, "Mg": 1.5, "Zn": 0.25, "Bi": -1.58}, "mean_basin_volumes_Å3": {"Rb": 31.6, "Mg": 8.4, "Zn": 19.8, "Bi": 55.0}}, "ground_state": {"method": "r²SCAN+rVV10", "program": "our DFT code", "energy_above_hull_meV_per_atom": 23, "magnetic_order": "none"}, "notes_on_the_results": {"notes": ["The remaining notes are on the crystal's structure and ground state.", "Spin–orbit coupling takes the ground state's density of states at the Fermi level from 0.00 to 0.03 per eV per atom."]}, "run_times": {"this_property": ["Our DFT code, r²SCAN+rVV10 single point with Bader charges (12 atoms, 120 k-points): 52 s on 4 vCPUs (Intel Xeon)."]}}